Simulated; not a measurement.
{"formula": "ZrMo2O8", "space_group": "C2/m", "property": "Seebeck coefficient against doping and temperature", "of": {"carriers": "holes"}, "method": {"name": "Boltzmann equation at a constant relaxation time, on r²SCAN's bands with spin–orbit coupling and without rVV10", "program": "The DFT code and BoltzTraP2 26.3.1", "known_error": "In our only tests with gaps over 1 eV in r²SCAN, on three oxides and TiCoSb, whose gaps reach 2.2 eV, it fell short of all 14 measured coefficients, typically by a third."}, "notes": ["BoltzTraP2 interpolated the bands from 274 k-points that symmetry leaves distinct, and misses further points near the edges by about 1 meV.", "Each mass is that of one parabolic band with as many holes and the same conductivity or Seebeck coefficient.", "The values without an axis are for grains of all orientations side by side. In so low a symmetry the axes are the conductivity's principal ones, which are found anew at each doping and temperature.", "While one sign of carrier conducts, the coefficient depends on how the relaxation time changes with energy, and not on its length. The second set of values has scattering in proportion to the density of states, which in doped crystals missed measurements by more, nearly always falling short, and sometimes had the wrong sign.", "Doping only moves the Fermi level in the static crystal's bands, which is crude at 10²¹ per cm³. Phonon drag and polarons are left out, and whether the crystal can be so doped or so heated isn't calculated.", "The remaining notes are on the crystal's structure and ground state.", "In a wide-gap oxide of Ti, V, Nb, Ta, Mo or W, the gap in r²SCAN+rVV10 is typically 0 to 15% below the measured edge of absorption, by our tests."], "caution": "Some of these results are doubtful; see the notes after them.", "values": {"net_doping_per_cm3": [1e+18, 1e+19, 1e+20, 1e+21], "seebeck_coefficient_microvolt_per_K": {"300 K": [683, 486, 292, 126], "600 K": [779, 581, 384, 194], "900 K": [830, 632, 434, 240]}, "seebeck_coefficient_with_scattering_by_density_of_states_microvolt_per_K": {"300 K": [609, 411, 220, 71], "600 K": [712, 514, 318, 134], "900 K": [769, 571, 373, 181]}, "seebeck_coefficient_by_axis_microvolt_per_K": {"best conducting": {"300 K": [695, 497, 302, 130], "600 K": [777, 579, 381, 188], "900 K": [819, 620, 422, 226]}, "second": {"300 K": [666, 468, 274, 108], "600 K": [799, 601, 405, 221], "900 K": [860, 662, 464, 271]}, "third": {"300 K": [676, 478, 286, 133], "600 K": [762, 564, 367, 180], "900 K": [822, 624, 426, 235]}}, "conductivity_over_relaxation_time_1e18_per_ohm_m_s": {"300 K": [0.0092, 0.092, 0.9, 7.7], "600 K": [0.0068, 0.068, 0.67, 6.2], "900 K": [0.0052, 0.052, 0.51, 4.8]}, "conductivity_over_relaxation_time_by_axis_1e18_per_ohm_m_s": {"best conducting": {"300 K": [0.015, 0.15, 1.4, 13], "600 K": [0.011, 0.11, 1.1, 10], "900 K": [0.0083, 0.083, 0.83, 7.7]}, "second": {"300 K": [0.0068, 0.068, 0.66, 4.9], "600 K": [0.0047, 0.047, 0.47, 4.4], "900 K": [0.0041, 0.041, 0.4, 3.9]}, "third": {"300 K": [0.0061, 0.061, 0.59, 4.8], "600 K": [0.0044, 0.044, 0.43, 3.7], "900 K": [0.0031, 0.031, 0.31, 2.8]}}, "fermi_level_below_the_valence_band_top_eV": {"300 K": [-0.14, -0.08, -0.02, 0.06], "600 K": [-0.35, -0.23, -0.11, 0.03], "900 K": [-0.58, -0.4, -0.22, -0.04]}, "conductivity_mass_in_electron_masses": {"300 K": [3.1, 3.1, 3.1, 3.7], "600 K": [4.1, 4.1, 4.2, 4.6], "900 K": [5.5, 5.5, 5.5, 5.9]}, "seebeck_mass_in_electron_masses": {"300 K": [4.4, 4.4, 4.4, 4.8], "600 K": [4.6, 4.6, 4.6, 4.6], "900 K": [4.5, 4.5, 4.5, 4.5]}, "highest_power_factor_over_relaxation_time_1e10_W_per_m_K2_s": {"300 K": 12, "600 K": 23, "900 K": 28}, "doping_at_that_power_factor_per_cm3": {"300 K": 8e+20, "600 K": 1e+21, "900 K": 1e+21}, "seebeck_coefficient_at_that_power_factor_microvolt_per_K": {"300 K": 140, "600 K": 194, "900 K": 240}, "gap_of_these_bands_eV": 3.31}, "structure": {"cell": {"a": 9.713, "b": 6.024, "c": 5.384, "beta": 94.35}, "sites": [["Zr", "2a", 0, 0, 0], ["Mo", "4i", 0.3452, 0, 0.3171], ["O", "4i", 0.1612, 0, 0.2839], ["O", "4i", 0.3882, 0, 0.6324], ["O", "8j", 0.107, 0.2446, 0.8243]], "relaxed_in": "r²SCAN+rVV10", "starting_structure": "a calculated one from the Materials Project"}, "ground_state": {"method": "r²SCAN+rVV10", "program": "dft", "energy_above_hull_meV_per_atom": 26, "magnetic_order": "none"}, "notes_on_the_results": {"notes": ["The bands have a gap of 3.32 eV, against a gap of 3.32 eV without spin–orbit coupling.", "Within 0.3 eV of their top, the valence bands have maxima at a point near k = (0, 0.25, 0) (2 valleys), at a point near k = (0.86, 0, 0.35) (2 valleys, 0.14 eV lower), at Γ (one valley, 0.27 eV lower), at a point near k = (0.56, 0, 0.04) (2 valleys, 0.28 eV lower) and further off at other points. Here k is in the reciprocal axes of the conventional cell. Valleys with a barrier of under 15 meV between them count as one.", "The highest power factor is sought among the dopings of 10¹⁷ to 10²¹ per cm³ that give the coefficient the carriers' own sign, and leave the Fermi level within 0.5 eV of the gap. At 600 and 900 K it is still rising at one of those limits.", "The remaining notes are on the crystal's structure and ground state.", "The crystal's relaxation moved far from the starting structure.", "The crystal lies 26 meV per atom above another structure of this formula, a measured one (COD 1540280) in space group C2/c."]}, "run_times": {"this_property": ["r²SCAN single point, 2 runs (11 atoms): 4 s (72 k-points) and 11 s (240 k-points) on 4 vCPUs (AMD EPYC).", "r²SCAN single point with band energies (11 atoms, 72 k-points, bands at 123 k-points): 8 s on 16 vCPUs (Intel Xeon).", "r²SCAN single point with band energies (11 atoms, 72 k-points, bands at 19 k-points): 7 s on 4 vCPUs (AMD EPYC).", "r²SCAN+SOC single point with band energies, 3 runs (11 atoms, 72 k-points): from 40 s (bands at 35 k-points) to 1.9 min (bands at 205 k-points) on 16 vCPUs, summing to 3.5 min.", "BoltzTraP2, band interpolation and Boltzmann transport (11 atoms, 12 bands, 274 irreducible k-points): 7 s on 4 vCPUs (AMD EPYC).", "BoltzTraP2, band interpolation and search for valleys (11 atoms, 12 bands, 274 irreducible k-points): 4 s on 4 vCPUs (AMD EPYC).", "Together these used 60 vCPU-minutes."]}}